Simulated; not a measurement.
{"formula": "CuSe", "space_group": "P6_3mc", "property": "band gap", "method": {"name": "HSE06, without phonons or spin–orbit coupling", "program": "dft", "known_error": "In our tests HSE06 closed several narrow gaps, of up to 0.3 eV, and an optical one of 0.75 eV. A zero can also be false where the real crystal has a lower symmetry."}, "notes": ["The calculation keeps the crystal's symmetry, so it could miss a gap that needs orbitals or charges to order, or atoms to pair."], "values": {"band_gap_eV": 0.0}, "structure": {"cell": {"a": 3.764, "c": 6.554}, "sites": [["Cu", "2b", "1/3", "2/3", 0], ["Se", "2b", "1/3", "2/3", 0.3589]], "relaxed_in": "r²SCAN", "starting_structure": "a calculated one from the Open Quantum Materials Database"}, "ground_state": {"method": "r²SCAN", "program": "dft", "energy_above_hull_meV_per_atom": 30, "band_gap_eV": 0.0, "magnetic_order": "none"}, "notes_on_the_results": {"notes": ["The remaining notes are on the crystal's structure and ground state.", "The crystal lies 30 meV per atom above another structure of this formula, one from our own calculations in space group P-3m1.", "Another structure of this formula, one from the Materials Project in space group Cmcm, lies 11 meV per atom below the crystal."]}, "run_times": {"this_property": ["HSE06 single point with band energies (4 atoms, 196 k-points, bands at 8 k-points): 30 s on 16 vCPUs (Intel Xeon).", "HSE06 single point (4 atoms, 196 k-points): 12 s on 16 vCPUs (Intel Xeon).", "Together these used 11 vCPU-minutes."]}}